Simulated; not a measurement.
{"formula": "Ba4CaSe5", "space_group": "R-3m", "property": "Bader charges", "method": {"name": "r²SCAN+rVV10, with Bader's analysis of the density", "program": "our DFT code", "known_error": "In our tests on over 100 crystals, our DFT code's and VASP's mean charges of an element differed by 0.01 e in the median, and by about 0.3 e at most, in perchlorates, where our DFT code's match a calculation with all the electrons."}, "notes": ["A Bader charge is not an oxidation state: in a salt it's usually smaller, and in an alloy it also counts how the atoms share the space.", "Our own script averages the atoms' charges, and gives any maximum of the density on a bond between two like atoms of a non-metal or metalloid to those atoms.", "The remaining notes are on the crystal's structure and ground state.", "The gap in r²SCAN+rVV10 is typically 20 to 30% too narrow, by our tests."], "values": {"mean_charges_e": {"Ba": 1.43, "Ca": 1.53, "Se": -1.45}, "mean_basin_volumes_Å3": {"Ba": 28.0, "Ca": 15.1, "Se": 42.3}}, "structure": {"cell": {"a": 4.571, "c": 56.197}, "sites": [["Ba", "6c", 0, 0, 0.2013], ["Ba", "6c", 0, 0, 0.396], ["Ca", "3a", 0, 0, 0], ["Se", "3b", 0, 0, 0.5], ["Se", "6c", 0, 0, 0.0974], ["Se", "6c", 0, 0, 0.3053]], "relaxed_in": "r²SCAN+rVV10", "starting_structure": "a calculated one from the Alexandria database"}, "ground_state": {"method": "r²SCAN+rVV10", "program": "our DFT code", "energy_above_hull_meV_per_atom": 27, "magnetic_order": "none"}, "run_times": {"this_property": ["Our DFT code, r²SCAN+rVV10 single point with Bader charges (10 atoms, 128 k-points): 27 s on 4 vCPUs (AMD EPYC)."]}}